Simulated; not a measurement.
{"formula": "LaAl4", "space_group": "I4/mmm", "property": "electric field gradients and quadrupole couplings", "method": {"name": "r²SCAN", "program": "dft", "known_error": "In our tests on 74 crystals, 83 quadrupole couplings of various elements lay typically 10% from the measured ones, and within 25% four times in five, though small ones can be far off."}, "notes": ["The gradients are for atoms at rest. Vzz is the tensor's principal value of largest size. A coupling is the size of eQVzz/h, for the isotope's tabulated quadrupole moment Q (Stone, IAEA, INDC(NDS)-0833, 2021). A site's number counts its element's sites in the structure's order."], "caution": "Some of these results are doubtful; see the notes after them.", "structure": {"cell": {"a": 4.366, "c": 11.133}, "sites": [["La", "2a", 0, 0, 0], ["Al", "4d", 0, 0.5, 0.25], ["Al", "4e", 0, 0, 0.3846]], "relaxed_in": "r²SCAN", "starting_structure": "a calculated one from the Materials Project"}, "values": {"sites": {"La": {"Vzz_1e21_V_per_m2": 3.99, "asymmetry": 0.0, "isotope": "139La", "quadrupole_coupling_size_MHz": 19.9, "highest_NQR_line_MHz": 4.26}, "Al1": {"Vzz_1e21_V_per_m2": -1.63, "asymmetry": 0.0, "Vzz_axis": "along c", "isotope": "27Al", "quadrupole_coupling_size_MHz": 5.79, "highest_NQR_line_MHz": 1.74}, "Al2": {"Vzz_1e21_V_per_m2": 0.15, "asymmetry": 0.0, "Vzz_axis": "along c (towards a neighbouring Al)", "isotope": "27Al", "quadrupole_coupling_size_MHz": 0.53, "highest_NQR_line_MHz": 0.159}}}, "ground_state": {"method": "r²SCAN", "program": "dft", "energy_above_hull_meV_per_atom": 5, "magnetic_order": "none"}, "notes_on_the_results": {"notes": ["By Löwdin's projections, Al1's p orbital along the axis of Vzz holds 0.79 electrons, and the two across it 0.66 each on average; Al2's p orbital along the axis of Vzz holds 0.75 electrons, and the two across it 0.77 each on average. These counts move charge from anions to cations, so they compare only between sites with like neighbours, and to about 0.03 electron. In our tests an imbalance of under 0.2 electron followed the gradient poorly.", "At La, a coarser mesh of k-points may change the gradient by up to a quarter, or by 0.04 × 10²¹ V/m² where it is small.", "The remaining notes are on the crystal's structure and ground state.", "The crystal's relaxation began in space group Imm2 with 15 atoms in the primitive cell, and ended within 0.03 Å of the higher symmetry of space group I4/mmm."]}, "run_times": {"this_property": ["r²SCAN single point with electric field gradients, 2 runs (5 atoms): 9 s (1,728 k-points) and 16 s (4,000 k-points) on 4 vCPUs (AMD EPYC).", "r²SCAN single point (5 atoms, 864 k-points): 6 s on 4 vCPUs (AMD EPYC).", "Together these used 2.1 vCPU-minutes."]}}